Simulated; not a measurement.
{"formula": "SiS2", "space_group": "P2_1/c", "property": "barrier to an ion's migration", "of": {"ion": "S", "charge": -2, "mechanism": "vacancy", "path": "the easiest"}, "method": {"name": "r²SCAN+rVV10 in a supercell, on paths from nudged elastic bands in the learned potential PET-OMat", "program": "The DFT code, with UPET 0.3.1 and ASE 3.30 for the paths", "known_error": "For doubly charged ions in crystals without moments we have compared only four barriers with measurements, which plain r²SCAN missed by 0.1 to 0.3 eV, three of them too low."}, "notes": ["Within one search, any second potential only recalculates the energies, with no atom moved, and its figures aren't given here.", "The remaining notes are on the crystal's structure and ground state.", "The gap in r²SCAN+rVV10 is typically 20 to 30% too narrow, by our tests."], "values": {"barrier_eV": null}, "structure": {"cell": {"a": 6.192, "b": 7.814, "c": 5.843, "beta": 103.78}, "sites": [["Si", "4e", 0.1223, 0.1352, 0.1171], ["S", "4e", 0.2286, 0.6065, 0.5115], ["S", "4e", 0.2521, 0.1412, 0.4903]], "relaxed_in": "r²SCAN+rVV10", "starting_structure": "a calculated one from the Materials Project"}, "ground_state": {"method": "r²SCAN+rVV10", "program": "dft", "energy_above_hull_meV_per_atom": 0, "magnetic_order": "none"}, "notes_on_the_results": {"notes": ["No barrier is given, since with the charge of S as a simple ion, the vacancy's supercell has no gap left, so either that isn't its charge or the supercell is too small.", "The search ran in the learned potential PET-OMat, in a supercell of 48 atoms that repeats every 10.8 Å, with the crystal's lattice held. The vacancy is made by removing S²⁻, against a uniform background charge. S has covalent bonds here, so a real vacancy may take a lower charge.", "As the potential relaxes it in this supercell, without DFT, the vacancy is lowest at S2. It is 0.33 eV higher at S1. In r²SCAN+rVV10, S1 is the lowest, and S2 is 1.45 eV higher. As DFT relaxed S1, an atom moved 1.0 Å, so its energy may be another form's.", "Energies are counted from the vacancy's lowest form, and the potential's values, in the same supercell, are in brackets. Those values and all of the potential's other figures below come from structures that the potential relaxed and DFT didn't. The potential's figures are counted from its own lowest form, which it puts 0.34 eV below the one that is lowest in r²SCAN+rVV10. The vacancy's hops calculated in r²SCAN+rVV10 are one from S1 to S2, of 3.64 Å, with its saddle at 0.51 eV (2.25); one from S1 to S2, of 3.38 Å along ⟨012⟩, at 1.87 eV (2.41).", "DFT's steps broke off before they had settled the lowest vacancy, so that energy is only the last step's, and is no result. The potential's own energies, on structures that it relaxed and DFT didn't, give 2.41 eV in this supercell. DFT has no energy for the saddle that limits the path, so none of its figures counts as a value."]}, "run_times": {"this_property": ["The learned potential PET-MAD, relaxations and nudged elastic bands for a vacancy's hops, then single points of the smaller cell in PET-OMat (47 atoms, at least 11 paths, minima and saddles relaxed again with 287 atoms): 46 min on 16 vCPUs (AMD EPYC).", "The learned potential PET-OMat, relaxations and nudged elastic bands for a vacancy's hops, then single points of the smaller cell in PET-MAD (47 atoms, at least 14 paths, minima and saddles relaxed again with 287 atoms): 39 min on 16 vCPUs (AMD EPYC).", "The learned potential PET-OMat, finite-difference Hessian to precondition DFT's steps, 4 runs (47 atoms): 28 to 30 s each on 4 vCPUs (AMD EPYC), summing to 1.9 min.", "r²SCAN+rVV10 single point, 33 runs (47 atoms, 1 k-point, charged cell): 11 to 17 s each on 4 vCPUs (AMD EPYC), summing to 7.4 min.", "Together these used 23 vCPU-hours."]}}